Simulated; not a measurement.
{"formula": "Cs2LiRhCl6", "space_group": "P-3m1", "property": "orbital make-up of the electronic states", "method": {"name": "r²SCAN+rVV10, with Löwdin's projections of the states", "program": "our DFT code", "known_error": "In our tests on 61 crystals, our DFT code and VASP agreed within 0.05 eV on a centre and 1 point on a share nine times in ten, but another choice of orbitals often changes a share by 10 to 60% of itself, and typically moves a centre by 0.1 eV, or by 0.3 for an early metal's d and 0.7 for a metal's p."}, "notes": ["Our DFT code projects the states on free atoms' orbitals, made orthogonal by Löwdin's method, and our own script averages over energy, so counts and shares are approximate.", "A shell's centre is the mean energy of the middle 80% of its filled states, over all its element's atoms, and its marks are the means around their 10% and 90% points. Its count includes its share of the bonds, so a formally empty shell has one too.", "Energies are from the valence-band top, and states are counted down to −12 eV, or −17 for Cs 5p and Cl 3p. A shell may have gaps between its marks, so its centre is a mean and needn't be a level. Weight in a distant band can pull a mark far out, and the centre too.", "The shares of the highest filled and the lowest empty state are means over any states that are degenerate with them. Those within 0.3 eV can differ, since a flatter band nearby can outweigh that state.", "The rest of the states lies in shells that aren't named, such as most elements' outer s, or in no orbital, as between the atoms. Most metals' empty p shells aren't projected on, so their neighbours' counts and shares take in part of that weight.", "The empty d shell of Cs isn't projected on, so the other atoms' shares take in part of that weight.", "These states are calculated without spin–orbit coupling, which would split Cs 5p.", "The remaining notes are on the crystal's structure and ground state.", "In our tests on compounds of Rh, Ir, Pd, Pt or Au with oxygen or a halogen, the gap in r²SCAN+rVV10 was typically 30 to 50% narrower than HSE06's, which may itself be too wide."], "structure": {"cell": {"a": 7.099, "c": 5.964}, "sites": [["Cs", "2d", "1/3", "2/3", 0.246], ["Li", "1a", 0, 0, 0], ["Rh", "1b", 0, 0, 0.5], ["Cl", "6i", 0.1561, 0.8439, 0.7301]], "relaxed_in": "r²SCAN+rVV10", "starting_structure": "a calculated one, made by putting other elements into a structure from the Materials Project or the Crystallography Open Database and relaxing it with the learned potential PET-OMat"}, "values": {"filled_shells": {"Cs 5p": {"electrons_per_atom": 6.0, "centre_eV": -6.75, "lower_mark_eV": -6.9, "upper_mark_eV": -6.2}, "Rh 4d": {"electrons_per_atom": 7.6, "centre_eV": -2.01, "lower_mark_eV": -4.2, "upper_mark_eV": -0.1}, "Cl 3p": {"electrons_per_atom": 5.5, "centre_eV": -2.37, "lower_mark_eV": -4.1, "upper_mark_eV": -0.9}}, "shares_within_0.3_eV_of_the_valence_band_top_percent": {"Rh 4d": 60, "Cl 3p": 38, "the rest": 2}, "shares_within_0.3_eV_of_the_conduction_band_bottom_percent": {"Rh 4d": 51, "Cl 3p": 41, "the rest": 8}, "shares_of_the_highest_filled_state_percent": {"Rh 4d": 58, "Cl 3p": 41, "the rest": 1}, "shares_of_the_lowest_empty_state_percent": {"Rh 4d": 52, "Cl 3p": 38, "the rest": 10}}, "ground_state": {"method": "r²SCAN+rVV10", "program": "our DFT code", "energy_above_hull_meV_per_atom": 0, "magnetic_order": "none"}, "notes_on_the_results": {"notes": ["The highest energy at which Cs 5p holds most of the states is −6.59 eV, and the next band begins 1.90 eV above that."]}, "run_times": {"this_property": ["Our DFT code, r²SCAN+rVV10 single point with density of states (10 atoms, 80 k-points, 810-point k-mesh for the density of states): 21 s on 16 vCPUs (Intel Xeon)."]}}